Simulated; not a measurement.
{"formula": "La4Ag3Si", "space_group": "P4/mmm", "property": "magnetic ground state among collinear orders", "method": {"name": "r²SCAN", "program": "dft", "known_error": "On metals with no moment on V to Ni or in an f shell in our tests, it told rightly whether a magnet has a net moment or is an antiferromagnet in 4 of 7, gave moments to 7 of 18 that have no magnetic order, and made weak magnets' moments several times too large. Its competing phases and elements may have used any of our builds. Put on one zero, their energies agreed within 0.13 meV per atom in nine of ten, but about one magnetic run in fifty ended in another state."}, "notes": ["The moments are spins alone, and a site's is that within a sphere whose radius is about 0.4 of its atom's shortest bond.", "A label such as La1 counts that element's sites, in the structure's order.", "The polarisation is averaged over about 0.1 eV."], "caution": "Some of these results are doubtful; see the notes after them.", "structure": {"cell": {"a": 3.845, "c": 14.762}, "sites": [["La", "2g", 0, 0, 0.1296], ["La", "2g", 0, 0, 0.3909], ["Ag", "1c", 0.5, 0.5, 0], ["Ag", "2h", 0.5, 0.5, 0.2522], ["Si", "1d", 0.5, 0.5, 0.5]], "relaxed_in": "r²SCAN", "starting_structure": "a calculated one from the Alexandria database"}, "values": {"magnetic_order": "ferromagnetic", "kind_of_order_is_decided_in_this_method": false, "net_moment_μB_per_formula_unit": 0.43, "magnetisation_T": 0.023, "site_moments_μB": {"La1": 0.04, "La2": 0.06}, "spin_polarisation_at_fermi_level_percent": 21, "list_of_orders": [{"order": "parallel spins", "energy_meV_per_magnetic_atom": 0}, {"order": "no moments", "energy_meV_per_magnetic_atom": 2.8}]}, "ground_state": {"method": "r²SCAN", "program": "dft", "energy_above_hull_meV_per_atom": 63}, "notes_on_the_results": {"notes": ["By their coarse meshes of k-points, the list's energies can be several meV off.", "The magnetic order is undecided, since the lowest states are too close to rank with confidence. One of them has no moments, and the values are for another. DFT often gives a metal weak moments that the real one lacks, so this one's may not be real.", "No state is clearly lower than this one, of those found from seven collinear starts. The list's distances and energies, per La, are from rougher runs with fewer k-points, on the structure relaxed from parallel spins. With the full k-points, and relaxed only where that promised a gain, the best other state lies 1.9 meV per La higher. One rougher run, whose opposed spins are slight within the atomic spheres, ended 0.7 meV per La above parallel spins, and isn't counted among the other states."]}}